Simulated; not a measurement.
{"formula": "V5Fe2", "space_group": "C2/m", "property": "magnetocrystalline anisotropy and orbital moments", "method": {"name": "r²SCAN with spin–orbit coupling, in the projected form, by second variation, summed by tetrahedra, without the spins' canting", "program": "dft", "known_error": "On 20 ferromagnetic metals in our tests, given their measured structures and orders, it had the measured easy direction for 16 and the anisotropy constant within a factor of two for 10, but another order can reverse its sign. r²SCAN has no unique form for spins that can tilt. On 60 random magnets with small cells, in the DFT code but with smearing, older PAW data and coarser k-meshes, the spin–orbit part in its multicollinear form, which we trust less, differed from the projected form's by a median of 21%, and had the other sign for 6."}, "notes": ["In the calculated order, spins are opposed in all of the Fe–V2 pairs at 2.53 Å and in all of the Fe–V3 pairs at 2.53 Å. An element's sites are numbered as they come in the structure. The real crystal's pattern can be another.", "The anisotropy is for 0 K, and includes the dipolar energy. We haven't tested the orbital moments against measurements.", "The remaining notes are on the crystal's structure and ground state.", "r²SCAN puts the magnetic metals Cr, Fe and Co too low in energy beside many of their compounds, so one that has been made can seem unstable, most of all where that element is among its competing phases.", "r²SCAN can give a metal moments that are too large, or that the real one lacks, and can choose the wrong order."], "values": {"anisotropy_constant_MJ_per_m3": 0.055, "anisotropy_energy_meV_per_magnetic_atom": 0.0044, "easy_axis": "[301]", "hard_axis": "[−0.07 0 1]", "direction_is_clear_of_the_k_point_error": true, "orbital_moments_μB": {"spins along [301]": {"V1": -0.025, "V2": -0.017, "V3": -0.01, "Fe": 0.037}, "spins along b": {"V1": -0.019, "V2": -0.016, "V3": -0.014, "Fe": 0.035}}}, "structure": {"cell": {"a": 9.273, "b": 2.961, "c": 6.538, "beta": 98.25}, "sites": [["V", "2a", 0, 0, 0], ["V", "4i", 0.1401, 0, 0.4289], ["V", "4i", 0.2846, 0, 0.8556], ["Fe", "4i", 0.4276, 0, 0.2869]], "relaxed_in": "r²SCAN", "starting_structure": "a calculated one from the Alexandria database"}, "ground_state": {"method": "r²SCAN", "program": "dft", "energy_above_hull_meV_per_atom": 18, "magnetic_order": "antiferromagnetic"}, "notes_on_the_results": {"notes": ["Spin–orbit coupling is added to the collinear state by second variation. In r²SCAN the spin moments within atomic spheres are V1 ±1.14, V2 ±0.97, V3 ±0.84, Fe ±2.00 μB. The magnetic atoms are taken to be those of V1, V2, V3 and Fe.", "The easiest direction is [301]. Spins along b cost 0.0044 meV per magnetic atom more, and along [−0.07 0 1], the hardest, 0.0103. The barrier between the first two is K = 0.055 MJ/m³, to within about 0.007 from the k-points and how they are summed.", "In meV per magnetic atom, the energy along b less that along [301] is made of +0.0049 from spin–orbit coupling in second variation with smearing, −0.0004 from removing the smearing and −0.0001 from the dipolar fields between the atoms (without a sample's shape). Half the change in each element's spin–orbit energy is V +0.0067, Fe −0.0016. That splits what two elements cause together equally between them, and would add up to the first part if second order were exact.", "Orbital moments are means over a site's atoms, projected on orthogonalised (Löwdin) atomic orbitals, in second variation, and positive where parallel to the atom's spin.", "The dipolar part is summed over the spin density of the run without spin–orbit coupling. It leaves out each atom's field on itself, taking an atom to be all the points that lie nearest to it. With touching spheres as the atoms, it would be +0.0001 meV per magnetic atom, in place of −0.0001.", "In its projected form, r²SCAN sees the spin density only along the direction that is being tested, so a tilt of the spins away from that direction has no exchange field. Symmetry lets the spins cant when they lie along some of these directions. The projected form leaves out the energy of that canting, which can exceed the whole anisotropy, and reverse its sign.", "The finest k-mesh has 1,728 points. The directions' energies are summed on it by tetrahedra, which have no smearing but converge more slowly with the k-mesh. The density, the spin and orbital moments and the elements' shares have a Gaussian smearing of 0.1 eV. The PAW data and the cutoff, of 561 eV, are the defaults of the DFT code."]}, "run_times": {"this_property": ["r²SCAN single point (14 atoms, 216 k-points, spin-polarised): 23 s on 8 vCPUs (Intel Xeon).", "NumPy and SciPy, dipolar sum over the spin density: 4 s on 8 vCPUs (Intel Xeon).", "r²SCAN single point with force-theorem magnetic anisotropy, continued from the converged state (14 atoms, 216 k-points, 1,728-point k-mesh for the non-self-consistent bands, spin-polarised): 5.9 min on 8 vCPUs (Intel Xeon).", "Together these used 51 vCPU-minutes."]}}